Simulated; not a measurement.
{"series": "Loss of an alkene from NEtMe in Ti(NEtMe)Z3, in the gas", "what_changes": "the ligand Z, which stays", "about": "These values are gathered from the members' own records, and the series may have further members that aren't given here. A pair of members is compared in the methods that have both. The methods disagree on it if two put it in opposite orders, each by more than any stated margin, and it's otherwise too close to tell if one is within that margin. Signs are counted likewise. A percentage is null where the mean size is within the margin. Agreement between methods doesn't show that they're right.", "quantities": [{"quantity": "the reaction's enthalpy at 298 K, in kJ/mol", "methods_and_checks": ["Single points, in Gaussian bases, on PBE0-D3(BJ) structures, with shared vibrational and spin–orbit terms. CCSD(T) is in a triple-zeta basis, with MP2's correction to quadruple zeta. A member may never have been made. The check that follows covers only the members that are marked as within it. On 16 measured enthalpies of reductive elimination (of H2, CH4, SiH4 or a halogen, mostly from groups 13 and 14), ωB97M-V is off by a mean of 11 kJ/mol (3.7%), and passes the marks that were set beforehand."], "members": [{"member": "TiCl3(NEtMe) (Z = Cl)", "ωB97M-V": 90.5, "PBE0-D3(BJ)": 105.4, "r²SCAN-D4": 96.7, "ωB97M(2)": 98.3, "CCSD(T)": 93.6}, {"member": "Ti(NEtMe)4 (Z = NEtMe, ethylmethylamido)", "ωB97M-V": 80.5, "PBE0-D3(BJ)": 95.8, "r²SCAN-D4": 85.1, "ωB97M(2)": 84.1}, {"member": "Ti(NEtMe)(OMe)3 (Z = OMe, methoxo)", "ωB97M-V": 83.5, "PBE0-D3(BJ)": 98.2, "r²SCAN-D4": 90.4, "ωB97M(2)": 88.4, "CCSD(T)": 84.7}], "agreement": {"margin": 4.0, "all methods": {"on_each_member's_sign": {"agree": 3, "disagree": 0}, "on_each_pair's_order": {"agree": 2, "disagree": 0, "too_close_to_tell": 1}}, "PBE0-D3(BJ) against ωB97M-V": {"on_each_member's_sign": {"agree": 3, "disagree": 0}, "on_each_pair's_order": {"agree": 2, "disagree": 0, "too_close_to_tell": 1}, "mean_difference": 15.0, "mean_absolute_difference_as_percent_of_the_mean_size": 17.6, "mean_absolute_difference_in_changes_between_members_as_percent_of_their_mean_size": 6.0}, "r²SCAN-D4 against ωB97M-V": {"on_each_member's_sign": {"agree": 3, "disagree": 0}, "on_each_pair's_order": {"agree": 2, "disagree": 0, "too_close_to_tell": 1}, "mean_difference": 5.9, "mean_absolute_difference_as_percent_of_the_mean_size": 7.0, "mean_absolute_difference_in_changes_between_members_as_percent_of_their_mean_size": 23.0}, "ωB97M(2) against ωB97M-V": {"on_each_member's_sign": {"agree": 3, "disagree": 0}, "on_each_pair's_order": {"agree": 2, "disagree": 0, "too_close_to_tell": 1}, "mean_difference": 5.43, "mean_absolute_difference_as_percent_of_the_mean_size": 6.4, "mean_absolute_difference_in_changes_between_members_as_percent_of_their_mean_size": 42.0}, "CCSD(T) against ωB97M-V": {"on_each_member's_sign": {"agree": 2, "disagree": 0}, "on_each_pair's_order": {"agree": 1, "disagree": 0}, "mean_difference": 2.15, "mean_absolute_difference_as_percent_of_the_mean_size": 2.5, "mean_absolute_difference_in_changes_between_members_as_percent_of_their_mean_size": 27.1}}}, {"quantity": "the saddle point's enthalpy over the separate reactants at 298 K, in kJ/mol", "methods_and_checks": ["Single points, in Gaussian bases, on PBE0-D3(BJ) structures, with shared vibrational and spin–orbit terms. CCSD(T) is in a triple-zeta basis, with MP2's correction to quadruple zeta. A member may never have been made. The check that follows covers only the members that are marked as within it. A check on 9 measured activation energies (of β-hydride elimination from alkyls of B, Al and Ga, and of the decay of SiH4, Si2H6 and GeH4) missed its marks, as only 5 gave a saddle in PBE0. With ωB97M-V added for such saddles, 9 of the same cases give one, and ωB97M-V is off by a mean of 10 kJ/mol (6.3%), and most on Si2H6, whose saddle lies under its products. Its changes between like molecules are 83% off, and too few are clear for a verdict."], "members": [{"member": "TiCl3(NEtMe) (Z = Cl)", "ωB97M-V": 298.4, "PBE0-D3(BJ)": 292.6, "r²SCAN-D4": 275.8, "ωB97M(2)": 293.5, "CCSD(T)": 295.5}, {"member": "Ti(NEtMe)4 (Z = NEtMe, ethylmethylamido)", "ωB97M-V": 269.9, "PBE0-D3(BJ)": 263.2, "r²SCAN-D4": 255.2, "ωB97M(2)": 268.5}, {"member": "Ti(NEtMe)(OMe)3 (Z = OMe, methoxo)", "ωB97M-V": 278.7, "PBE0-D3(BJ)": 270.6, "r²SCAN-D4": 262.5, "ωB97M(2)": 277.3, "CCSD(T)": 275.1}], "agreement": {"margin": 4.0, "all methods": {"on_each_member's_sign": {"agree": 3, "disagree": 0}, "on_each_pair's_order": {"agree": 3, "disagree": 0}}, "PBE0-D3(BJ) against ωB97M-V": {"on_each_member's_sign": {"agree": 3, "disagree": 0}, "on_each_pair's_order": {"agree": 3, "disagree": 0}, "mean_difference": -6.87, "mean_absolute_difference_as_percent_of_the_mean_size": 2.4, "mean_absolute_difference_in_changes_between_members_as_percent_of_their_mean_size": 8.1}, "r²SCAN-D4 against ωB97M-V": {"on_each_member's_sign": {"agree": 3, "disagree": 0}, "on_each_pair's_order": {"agree": 3, "disagree": 0}, "mean_difference": -17.8, "mean_absolute_difference_as_percent_of_the_mean_size": 6.3, "mean_absolute_difference_in_changes_between_members_as_percent_of_their_mean_size": 27.7}, "ωB97M(2) against ωB97M-V": {"on_each_member's_sign": {"agree": 3, "disagree": 0}, "on_each_pair's_order": {"agree": 3, "disagree": 0}, "mean_difference": -2.57, "mean_absolute_difference_as_percent_of_the_mean_size": 0.9, "mean_absolute_difference_in_changes_between_members_as_percent_of_their_mean_size": 12.3}, "CCSD(T) against ωB97M-V": {"on_each_member's_sign": {"agree": 2, "disagree": 0}, "on_each_pair's_order": {"agree": 1, "disagree": 0}, "mean_difference": -3.25, "mean_absolute_difference_as_percent_of_the_mean_size": 1.1, "mean_absolute_difference_in_changes_between_members_as_percent_of_their_mean_size": 3.6}}}]}